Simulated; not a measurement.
{"formula": "PdPt5Sn2", "space_group": "Pbam", "property": "plasma frequency and Fermi velocity", "method": {"name": "r²SCAN", "program": "The DFT code and BoltzTraP2 26.3.1", "known_error": "In our tests on 28 metals, its plasma frequencies missed the measured ones by 13% in the median and were mostly too high, most of all in the magnets Fe and FeSn, at 1.7 and 2.6 times the measured."}, "notes": ["BoltzTraP2 interpolated the bands from 924 irreducible k-points. The sums over the Fermi surface are at 300 K, without spin–orbit coupling. The plasma frequency is Drude's, unscreened. All electrons are taken to have one mean free path λ, which isn't calculated. Correlations that make electrons heavier are left out."], "structure": {"cell": {"a": 5.688, "b": 11.374, "c": 4.017}, "sites": [["Pd", "2a", 0, 0, 0], ["Pt", "2c", 0, 0.5, 0], ["Pt", "4g", 0.0029, 0.2505, 0], ["Pt", "4h", 0.2477, 0.625, 0.5], ["Sn", "4h", 0.2462, 0.8759, 0.5]], "relaxed_in": "r²SCAN", "starting_structure": "a calculated one from the Alexandria database"}, "values": {"plasma_frequency_eV": 2.12, "rms_fermi_velocity_1e5_m_per_s": 3.12, "resistivity_times_mean_free_path_1e-16_ohm_m2": 37.5, "lowest_plasma_frequency_eV": 1.96, "highest_plasma_frequency_eV": 2.39, "resistivity_times_mean_free_path_along_best_axis_1e-16_ohm_m2": 27.2, "resistivity_times_mean_free_path_along_worst_axis_1e-16_ohm_m2": 48.0}, "ground_state": {"method": "r²SCAN", "program": "dft", "energy_above_hull_meV_per_atom": 0, "magnetic_order": "none"}, "notes_on_the_results": {"notes": ["The plasma frequency is 2.39 eV along c, 1.98 along b and 1.96 along a, with a root mean square of 2.12. On their own k-mesh, these sums have 0.29 states per eV and atom at the Fermi level.", "The resistivity times λ is 27.2 × 10⁻¹⁶ Ω m² along c, 44.8 along b and 48.0 along a, with a harmonic mean of 37.5."]}, "run_times": {"this_property": ["r²SCAN single point with band energies, 8 runs (16 atoms, 180 k-points): from 23 s (bands at 150 k-points) to 46 s (bands at 320 k-points) on 16 vCPUs, summing to 4.6 min.", "BoltzTraP2, band interpolation and Boltzmann transport, 4 runs (16 atoms, 8 bands): from 3 s (368 irreducible k-points) to 9 s (924 irreducible k-points) on 4 vCPUs (AMD EPYC), summing to 20 s.", "Together these used 75 vCPU-minutes."]}}